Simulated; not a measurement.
{"formula": "Ra2Fe2OSe2F2", "space_group": "I4/mmm", "property": "effective masses", "method": {"name": "r²SCAN without spin–orbit coupling or phonons, as the bare bands' conductivity masses, averaged over each edge's carriers at 300 K", "program": "The DFT code and BoltzTraP2 26.3.1"}, "notes": ["A carrier's mass is the harmonic mean over directions.", "The distance to the next band is the least at one k-point, among the states within 0.1 eV of the edge.", "The masses are averaged over magnetic domains.", "The moments are held in their order, which a real crystal may have lost at 300 K. Another order, even of nearly the same energy, can halve or double a heavy mass.", "Values are capped at 50 mₑ. A heavier mass is only rough, and the interpolation's noise can make it far too light.", "The magnetic cell is 4 times as large as the crystal's primitive cell. That folds the bands, so the next band can be the same one, brought from another wavevector.", "The remaining notes are on the crystal's structure and ground state.", "Nearly all the compounds of Ra from which the hull is built are copies of like elements' compounds, so a missing competing phase is likelier than usual.", "r²SCAN can choose the wrong magnetic order, or give one to a crystal that really has none.", "r²SCAN puts the magnetic metals Cr, Fe and Co too low in energy beside many of their compounds, so this crystal's energy above the hull may be too high."], "caution": "Some of these results are doubtful; see the notes after them.", "values": {"electron_mass_mₑ": "over 50", "electron_masses_by_direction_mₑ": {"in the ab plane": "over 50", "along c": "over 50"}, "electron_density_of_states_mass_mₑ": 14, "effective_density_of_conduction_states_at_300_K_per_cm3": 1.3e+21, "distance_to_the_next_conduction_band_of_its_spin_eV": 0.51, "hole_mass_mₑ": 7.1, "hole_masses_by_direction_mₑ": {"in the ab plane": 4.7, "along c": "over 50"}, "hole_density_of_states_mass_mₑ": 7.8, "effective_density_of_valence_states_at_300_K_per_cm3": 5.4e+20, "distance_to_the_next_valence_band_of_its_spin_eV": 0.11}, "structure": {"cell": {"a": 4.219, "c": 20.396}, "sites": [["Ra", "4e", 0, 0, 0.1675], ["Fe", "4c", 0, 0.5, 0], ["O", "2a", 0, 0, 0], ["Se", "4e", 0, 0, 0.4153], ["F", "4d", 0, 0.5, 0.25]], "relaxed_in": "r²SCAN", "starting_structure": "a guess, made by putting other elements into another crystal's structure, with its cell estimated from like compounds, by learned potentials and a fit to DFT's volumes"}, "ground_state": {"method": "r²SCAN", "program": "dft", "energy_above_hull_meV_per_atom": 56, "magnetic_order": "antiferromagnetic"}, "notes_on_the_results": {"notes": ["Electrons: 61 mₑ in the ab plane and 800 along c, with a harmonic mean of 89. Their density-of-states mass, with all bands and valleys, is 14.2 mₑ. At the edge's own wavevector, the next band of its spin lies 0.52 eV higher. Among the states within 0.1 eV of the edge, that vertical distance falls to about 0.51 eV.", "Holes: 4.71 mₑ in the ab plane and 29000 along c, with a harmonic mean of 7.06. Their density-of-states mass, with all bands and valleys, is 7.75 mₑ. At the edge's own wavevector, the next band of its spin lies 0.16 eV lower. Among the states within 0.1 eV of the edge, that vertical distance falls to about 0.11 eV.", "HSE06 puts a band edge in another valley, so the masses may differ from these.", "The gap of these bands, 0.82 eV, is well under HSE06's, 3.13, but HSE06 can overstate the gaps of such compounds, so either may be the nearer.", "The remaining notes are on the crystal's structure and ground state.", "Without a U, the gap in r²SCAN of a compound with moments on an open d shell can be several times too narrow."], "on_the_method": {"known_error": "We have no test on magnets or on bands as narrow as its electrons' and holes', whose masses depend strongly on the functional, and whose real carriers often hop as small polarons."}}, "run_times": {"this_property": ["r²SCAN single point with band energies, 5 runs (36 atoms, 50 k-points, spin-polarised): from 2.5 min (bands at 1 k-point) to 17 min (bands at 320 k-points) on 16 vCPUs (Intel Xeon), summing to 49 min.", "BoltzTraP2, band interpolation and Boltzmann transport (36 atoms, 10 bands, 172 irreducible k-points): 5 s on 4 vCPUs (AMD EPYC).", "Together these used 13 vCPU-hours."]}}